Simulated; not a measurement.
{"formula": "AgGeTeO6", "space_group": "C2/c", "property": "magnetic ordering temperature, exchange couplings and magnons", "method": {"name": "r²SCAN linear response, with a classical Monte Carlo", "program": "The DFT code and UppASD 6.0.2", "known_error": "Our tests had too few crystals with such spins to give its error."}, "notes": ["These values belong to the calculated collinear order, which may well not be the real one, and another order would have others.", "The spins are turned slightly, with all the electrons free to relax, and the energy is mapped on E = −Σ J e·e over pairs of unit vectors, so a positive J favours parallel spins.", "The magnons are from linear spin-wave theory without anisotropy.", "The response is on a k-mesh of 64 points, with 372 empty bands and a smearing of 0.05 eV.", "The Curie–Weiss temperature is much rougher than an ordering temperature, and can have the wrong sign where couplings compete.", "A coupling's neighbours are the number of such pairs that an atom of its first site has, on average.", "With the same couplings, quantum spins S would have mean-field and Curie–Weiss temperatures (S + 1)/S times as large as these classical ones.", "The values leave out spin–orbit coupling.", "The remaining notes are on the crystal's structure and ground state.", "r²SCAN can choose the wrong magnetic order, or give one to a crystal that really has none."], "caution": "The crystal's structure or ground state is in some doubt; see the notes after the results.", "structure": {"cell": {"a": 5.027, "b": 8.854, "c": 9.692, "beta": 93.04}, "sites": [["Ag", "4a", 0, 0, 0], ["Ge", "4e", 0, 0.3635, 0.25], ["Te", "4e", 0, 0.6972, 0.25], ["O", "8f", 0.1408, 0.4734, 0.8577], ["O", "8f", 0.1939, 0.2201, 0.3556], ["O", "8f", 0.1968, 0.154, 0.8622]], "relaxed_in": "r²SCAN", "starting_structure": "a calculated one from the Alexandria database"}, "values": {"neel_temperature_K": 57, "mean_field_temperature_K": 98, "curie_weiss_temperature_K": -73, "model_keeps_the_order": true, "magnon_bandwidth_meV": 63, "fastest_magnon_speed_km_per_s": 51, "slowest_magnon_speed_km_per_s": 16, "mean_spins_with_what_they_induce_μB": {"Ag": 0.89}, "chief_couplings": [{"pair": "Ag–Ag", "distance_Å": 4.85, "neighbours": 2, "spins": "opposed", "J_meV": -0.07}, {"pair": "Ag–Ag", "distance_Å": 5.03, "neighbours": 2, "spins": "parallel", "J_meV": 0.11}, {"pair": "Ag–Ag", "distance_Å": 5.09, "neighbours": 2, "spins": "opposed", "J_meV": -0.13}, {"pair": "Ag–Ag", "distance_Å": 5.09, "neighbours": 2, "spins": "opposed", "J_meV": 0.04}, {"pair": "Ag–Ag", "distance_Å": 6.8, "neighbours": 2, "spins": "opposed", "J_meV": -10.0}, {"pair": "Ag–Ag", "distance_Å": 7.12, "neighbours": 4, "spins": "parallel", "J_meV": 0.7}, {"pair": "Ag–Ag", "distance_Å": 8.74, "neighbours": 2, "spins": "opposed", "J_meV": -0.9}, {"pair": "Ag–Ag", "distance_Å": 8.74, "neighbours": 2, "spins": "opposed", "J_meV": -0.1}]}, "ground_state": {"method": "r²SCAN", "program": "dft", "energy_above_hull_meV_per_atom": 7, "magnetic_order": "antiferromagnetic", "kind_of_order_is_decided_in_this_method": false}, "notes_on_the_results": {"notes": ["In this calculation it is an insulator. Divalent silver is like divalent copper, for which KCuF₃ came out over four times too warm, and it has hardly been tested here.", "All of one atom's couplings add up to: Ag +25.4 meV. In such a sum each counts as positive where it favours this order. The model fades them out between 7 and 14 Å, and each sum is of the faded ones, though the chief couplings are given whole. In the model, parallel spins lie 22 meV per spin above this order, with the structure held.", "In the model this order is stable against every small turn, so no spiral, canting or other order lies lower.", "The remaining notes are on the crystal's structure and ground state.", "The crystal's relaxation began in space group P-31c with 18 atoms in the primitive cell, and didn't keep that symmetry.", "The magnetic order is undecided, since the states that were compared may fill their orbitals differently.", "Against the structure on which the magnetic orders were first compared, the lowest one's relaxation strains the crystal by up to 2.9% and shifts atoms by up to 0.30 Å.", "Without a U, the gap in r²SCAN of a compound with moments on an open d shell can be several times too narrow."]}, "run_times": {"this_property": ["r²SCAN single point (36 atoms, 45 k-points, spin-polarised, light settings): 12 s on 16 vCPUs (AMD EPYC).", "r²SCAN single point with exchange couplings (36 atoms, 64 k-points, spin-polarised): 15 min on 16 vCPUs (AMD EPYC).", "UppASD, classical Heisenberg Monte Carlo temperature scan with the model's ground state and spin waves (4 spins and 208 couplings per cell, supercells of some thousands of spins): 31 s on 16 vCPUs (AMD EPYC).", "Together these used 4.1 vCPU-hours."]}}